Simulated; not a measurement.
{"formula": "SrEr2S4", "space_group": "Pnma", "property": "elastic stiffness", "method": {"name": "r²SCAN, from the stresses under strains of about 1% with the atoms relaxed, at 0 K", "program": "our DFT code", "known_error": "In our tests of r²SCAN on semiconductors and insulators without moments, the bulk modulus was typically 6% from the measured one (167 crystals), and the shear modulus 4%, mostly too high (57)."}, "notes": ["The constants are the independent ones, in Voigt's notation, with x along a and y in the plane of a and b.", "The first three moduli are a polycrystal's, as Hill's means of Reuss's and Voigt's bounds, and they give the sound speeds and the Debye temperature. The hydrostatic bulk modulus is a single crystal's, in the limit of zero pressure. The minimum conductivity is Cahill's estimate of what vibrations alone would carry in the same solid fully disordered, at high temperature, and isn't the crystal's.", "An elastically stable crystal can still have unstable vibrations.", "With 4f held in the core, any softening from those electrons' order or their response to a strain is left out. In our tests on 19 such crystals of trivalent lanthanides, eight of them elements, the bulk modulus was typically 4% from the measured one.", "The remaining notes are on the crystal's structure and ground state.", "Er is calculated as trivalent, with its 4f electrons held in the core, so their moment and levels are left out. Its PAW file is pslibrary's, regenerated with an added f projector that was set by agreement with VASP.", "The gap in r²SCAN is usually too narrow, but the 4f levels that are left out, above all Pr's and Tb's, can really lie inside a wide gap, and make the real one narrower still."], "structure": {"cell": {"a": 11.975, "b": 3.95, "c": 14.222}, "sites": [["Sr", "4c", 0.2412, 0.25, 0.1627], ["Er", "4c", 0.0649, 0.25, 0.3895], ["Er", "4c", 0.0819, 0.25, 0.8999], ["S", "4c", 0.0867, 0.25, 0.5773], ["S", "4c", 0.2941, 0.25, 0.8288], ["S", "4c", 0.3722, 0.25, 0.5276], ["S", "4c", 0.475, 0.25, 0.2841]], "relaxed_in": "r²SCAN", "starting_structure": "a calculated one from the Materials Project"}, "values": {"bulk_modulus_GPa": 67.7, "shear_modulus_GPa": 36.9, "young_modulus_GPa": 93.7, "poisson_ratio": 0.27, "elastically_stable": true, "elastic_constants_GPa": {"C11": 100, "C12": 37.1, "C13": 41.1, "C22": 137, "C23": 46.7, "C33": 129, "C44": 44.1, "C55": 29.0, "C66": 33.6}, "density_g_per_cm3": 5.43, "hydrostatic_bulk_modulus_GPa": 66.9, "bulk_modulus_bounds_GPa": [66.9, 68.5], "shear_modulus_bounds_GPa": [36.3, 37.4], "universal_anisotropy_index": 0.18, "bulk_over_shear_modulus": 1.83, "young_moduli_along_x_y_z_GPa": [83.2, 115, 104], "linear_compressibilities_along_x_y_z_per_TPa": [6.77, 4.05, 4.14], "longitudinal_sound_speed_km_per_s": 4.64, "transverse_sound_speed_km_per_s": 2.61, "mean_sound_speed_km_per_s": 2.9, "debye_temperature_K": 299, "minimum_lattice_thermal_conductivity_W_per_m_K": 0.66}, "measured": ["Measured: density 5.47 g/cm³ (CaFe2O4 type, X-ray density)."], "ground_state": {"method": "r²SCAN", "program": "our DFT code", "energy_above_hull_meV_per_atom": 0, "magnetic_order_without_4f_moments": "none"}, "run_times": {"this_property": ["Our DFT code, r²SCAN relaxation in a fixed cell for the elastic constants, 7 runs (28 atoms, 32 k-points): from 29 s (3 steps) to 70 s (5 steps) on 16 vCPUs, summing to 4.7 min."]}}